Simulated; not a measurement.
{"series": "Capture at the levels of Al_Zr–Mg_Hf in Hf₀.₅Zr₀.₅O₂ in hafnia's polar orthorhombic form, with Hf and Zr in alternate (001) planes", "what_changes": "the charge", "about": "These values are gathered from the members' own records, and the series may have further members that aren't given here. A pair of members is compared in the methods that have both. The methods disagree on it if two put it in opposite orders, each by more than any stated margin, and it's otherwise too close to tell if one is within that margin. Signs are counted likewise. A percentage is null where the mean size is within the margin. Agreement between methods doesn't show that they're right.", "quantities": [{"quantity": "the level above the valence band, in eV", "methods_and_checks": ["DFT, in supercells of 120 to 224 sites, with the screened hybrid HSE06, r²SCAN with 1/ε∞ of exact exchange (DD-r²SCAN), the middle-range hybrid HISS and plain r²SCAN. Each has its own band edges and its own curves, along the line between the two charges' minima. A small v is a vacancy. HSE06's levels passed their lab check, missing 55 measured ones, mostly in Si, Ge and GaN, by 0.13 eV on average (10% of the gap), while HISS's and r²SCAN's failed it. HSE06's differences within a host missed by 0.14 eV, nearly their own mean size, its only three in oxides were about 0.4 eV too shallow, and no gate oxide or silicon nitride was checked."], "members": [{"member": "(-1/-2)", "note": "-2 is never the stable charge. Its own record has further notes. Its -1 is a form that was reached from a neighbouring charge, 0.24 eV (4% of the gap) under the search's, and other members may have such a form uncounted.", "HSE06": 1.82, "DD-r²SCAN": 1.9, "HISS": 2.29, "r²SCAN": 0.77}, {"member": "(-2/-3)", "note": "-2 is never the stable charge. Its own record has further notes.", "HSE06": 1.57, "DD-r²SCAN": 2.01, "HISS": 2.18, "r²SCAN": 0.83}], "agreement": {"margin": 0.03, "all methods": {"on_each_member's_sign": {"disagree": 0}, "on_each_pair's_order": {"agree": 0}}, "DD-r²SCAN against HSE06": {"on_each_member's_sign": {"disagree": 0}, "on_each_pair's_order": {"agree": 0}, "mean_difference": 0.26, "mean_absolute_difference_as_percent_of_the_mean_size": 15.3, "mean_absolute_difference_in_changes_between_members_as_percent_of_their_mean_size": 144.0}, "HISS against HSE06": {"on_each_member's_sign": {"disagree": 0}, "on_each_pair's_order": {"disagree": 0}, "mean_difference": 0.54, "mean_absolute_difference_as_percent_of_the_mean_size": 31.9, "mean_absolute_difference_in_changes_between_members_as_percent_of_their_mean_size": 56.0}, "r²SCAN against HSE06": {"on_each_member's_sign": {"disagree": 0}, "on_each_pair's_order": {"agree": 0}, "mean_difference": -0.895, "mean_absolute_difference_as_percent_of_the_mean_size": 52.8, "mean_absolute_difference_in_changes_between_members_as_percent_of_their_mean_size": 124.0}}}, {"quantity": "the mean of the two charges' relaxation energies, in eV", "methods_and_checks": ["DFT, in supercells of 120 to 224 sites, with the screened hybrid HSE06, r²SCAN with 1/ε∞ of exact exchange (DD-r²SCAN), the middle-range hybrid HISS and plain r²SCAN. Each has its own band edges and its own curves, along the line between the two charges' minima. A small v is a vacancy. These missed their lab check: 20 in HSE06, mostly in GaN, were too large by 0.17 eV on average (53% of their mean), as an offset and not a factor, though changes within a host were good to 28%."], "members": [{"member": "(-1/-2)", "note": "-2 is never the stable charge. Its own record has further notes. Its -1 is a form that was reached from a neighbouring charge, 0.24 eV (4% of the gap) under the search's, and other members may have such a form uncounted. HSE06's and r²SCAN's rest on an extended curve. In r²SCAN the relaxation energy of Al_Zr–Mg_Hf(-1) is from a calculated point that the curves leave out, where the carrier has partly spread.", "HSE06": 3.61, "DD-r²SCAN": 3.64, "HISS": 4.1}, {"member": "(-2/-3)", "note": "-2 is never the stable charge. Its own record has further notes. HSE06's and r²SCAN's rest on an extended curve.", "HSE06": 1.54, "DD-r²SCAN": 1.61, "HISS": 1.74}]}, {"quantity": "the classical barrier to capturing an electron, in eV, where the level is in the gap and the curves give one under 2.5", "methods_and_checks": ["DFT, in supercells of 120 to 224 sites, with the screened hybrid HSE06, r²SCAN with 1/ε∞ of exact exchange (DD-r²SCAN), the middle-range hybrid HISS and plain r²SCAN. Each has its own band edges and its own curves, along the line between the two charges' minima. A small v is a vacancy. These missed their lab check: half of 16 in HSE06 were 0.12 to 2.3 eV where the measured activation energy is under 0.09, so a high one doesn't show that the real capture is slow."], "members": [{"member": "(-1/-2)", "note": "-2 is never the stable charge. Its own record has further notes. Its -1 is a form that was reached from a neighbouring charge, 0.24 eV (4% of the gap) under the search's, and other members may have such a form uncounted. HSE06's, DD-r²SCAN's, HISS's and r²SCAN's rest on an extended curve.", "HSE06": 0.03, "DD-r²SCAN": 0.0, "HISS": 0.06, "r²SCAN": 0.01}, {"member": "(-2/-3)", "note": "-2 is never the stable charge. Its own record has further notes."}]}, {"quantity": "the classical barrier to capturing a hole, in eV, where the level is in the gap and the curves give one under 2.5", "methods_and_checks": ["DFT, in supercells of 120 to 224 sites, with the screened hybrid HSE06, r²SCAN with 1/ε∞ of exact exchange (DD-r²SCAN), the middle-range hybrid HISS and plain r²SCAN. Each has its own band edges and its own curves, along the line between the two charges' minima. A small v is a vacancy. These missed their lab check: half of 16 in HSE06 were 0.12 to 2.3 eV where the measured activation energy is under 0.09, so a high one doesn't show that the real capture is slow."], "members": [{"member": "(-1/-2)", "note": "-2 is never the stable charge. Its own record has further notes. Its -1 is a form that was reached from a neighbouring charge, 0.24 eV (4% of the gap) under the search's, and other members may have such a form uncounted. r²SCAN's rests on an extended curve."}, {"member": "(-2/-3)", "note": "-2 is never the stable charge. Its own record has further notes. HSE06's, DD-r²SCAN's, HISS's and r²SCAN's rest on an extended curve.", "HSE06": 0.0, "DD-r²SCAN": 0.06, "HISS": 0.04, "r²SCAN": 0.03}]}]}